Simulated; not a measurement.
{"formula": "PdRuBr6", "space_group": "C2/m", "property": "band gap", "method": {"name": "HSE06, without phonons or spin–orbit coupling", "program": "dft", "known_error": "In our one test on a magnet of a 4d or 5d metal HSE06's gap was about 2 eV wider than the measured one, and in 44 magnetic insulators of 3d metals it missed by 0.7 eV on average."}, "notes": ["Whether the gap is direct is judged in the zone of the magnetic cell, which is twice as large as the crystal's primitive cell and folds its bands.", "The remaining notes are on the crystal's structure and ground state.", "r²SCAN+rVV10 can choose the wrong magnetic order, or give one to a crystal that really has none."], "caution": "The crystal's structure or ground state is in some doubt; see the notes after the results.", "values": {"band_gap_eV": 1.46, "gap_type": "indirect", "least_direct_gap_eV": 1.54}, "structure": {"cell": {"a": 6.646, "b": 10.744, "c": 6.682, "beta": 114.15}, "sites": [["Pd", "2a", 0, 0, 0], ["Ru", "2d", 0, 0.5, 0.5], ["Br", "4i", 0.2851, 0, 0.7179], ["Br", "8j", 0.2408, 0.1588, 0.2447]], "relaxed_in": "r²SCAN+rVV10", "starting_structure": "a calculated one from the Alexandria database"}, "ground_state": {"method": "r²SCAN+rVV10", "program": "dft", "energy_above_hull_meV_per_atom": 16, "band_gap_eV": 0.52, "magnetic_order": "antiferromagnetic"}, "notes_on_the_results": {"notes": ["The remaining notes are on the crystal's structure and ground state.", "The ground state leaves out spin–orbit coupling, which is strong on Ru, and can change or remove the moments, and with them the order and any gap."]}, "run_times": {"this_property": ["HSE06 single point with band energies (16 atoms, 18 k-points, bands at 13 k-points, spin-polarised): 86 s on 16 vCPUs (Intel Xeon)."]}}